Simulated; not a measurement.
{"formula": "Al2SiTe", "space_group": "I-42d", "property": "Bader charges", "method": {"name": "r²SCAN+rVV10, with Bader's analysis of the density", "program": "our DFT code", "known_error": "In our tests on over 100 crystals, our DFT code's and VASP's mean charges of an element differed by 0.01 e in the median, and by about 0.3 e at most, in perchlorates, where our DFT code's match a calculation with all the electrons."}, "notes": ["A Bader charge is not an oxidation state: in a salt it's usually smaller, and in an alloy it also counts how the atoms share the space.", "Our own script averages the atoms' charges, and gives any maximum of the density on a bond between two like atoms of a non-metal or metalloid to those atoms.", "The values leave out spin–orbit coupling.", "The remaining notes are on the crystal's structure and ground state.", "The gap in r²SCAN+rVV10 is typically 20 to 30% too narrow, by our tests.", "With spin–orbit coupling a gap in r²SCAN+rVV10 is usually too narrow, so it needn't be nearer the real one than the gap without."], "structure": {"cell": {"a": 5.941, "c": 11.883}, "sites": [["Al", "8d", 0.2047, 0.25, 0.125], ["Si", "4a", 0, 0, 0], ["Te", "4b", 0, 0, 0.5]], "relaxed_in": "r²SCAN+rVV10", "starting_structure": "a calculated one from the Alexandria database"}, "values": {"mean_charges_e": {"Al": 1.87, "Si": -2.3, "Te": -1.44}, "mean_basin_volumes_Å3": {"Al": 9.5, "Si": 40.8, "Te": 45.2}}, "ground_state": {"method": "r²SCAN+rVV10", "program": "our DFT code", "energy_above_hull_meV_per_atom": 41, "magnetic_order": "none"}, "run_times": {"this_property": ["Our DFT code, r²SCAN+rVV10 single point with Bader charges (8 atoms, 200 k-points): 24 s on 4 vCPUs (AMD EPYC)."]}}